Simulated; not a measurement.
{"property": "formation energy and charge levels of a defect in a 2D semiconductor or insulator", "host": "monolayer WS₂ (2H) under 4% biaxial tension", "formula": "WS2", "defect": "Br on a site of S", "symbol": "Br_S", "series": ["Atoms on a site of S, in monolayer WS₂ under 4% biaxial tension, with what is put in changing", "Br_S in monolayer WS₂, with the biaxial strain changing"], "method": "Plane-wave PAW DFT in our DFT code, on a free-standing monolayer that repeats only in its plane, with no symmetry and no vibrations. r²SCAN+rVV10 made 59 rough relaxations in a cell of 48 sites at one k-point, from different sites, remade bonds, random moves and net spins, and from the lowest neutral shapes among 120 relaxations in a learned potential. The search had no starts from the learned potential PET-MAD. In 3,051 other cases its starts gave a neutral form over 0.1 eV (4% of a typical gap) below the other first starts' in 1.0%, and such a form of another defect in 2.4%. That test covered only neutral states. r²SCAN+rVV10 relaxed the lowest few at each charge in the main cell of 108 sites at Γ, and HSE06, which has no dispersion here, relaxed the lowest few of those, and each charge's shape at the next. r²SCAN+rVV10 also tried HSE06's lowest. rev-vdW-DF2 relaxed only r²SCAN+rVV10's lowest, or failing that HSE06's. Each of these three functionals has its own lattice, which is strained and held. Forces were brought under 0.025 eV/Å. The charges from −2 to +2 were tried. The screened hybrid is a single point on HSE06's structure. It is r²SCAN with a share of exact exchange that follows the sheet's calculated screening, from 6% at short range to 100% at long range. Spin–orbit coupling is only in the values that name it, which are single points with any moment along the normal. Each listed charge's lowest state in the main cell was tested by our DFT code's search for lower electronic states. A charged cell is corrected to a lone defect by our own form of the dielectric-slab correction (after Komsa and others, Phys. Rev. X 4, 031044), with r²SCAN+rVV10's static polarisabilities and the far atoms' potentials.", "lab_check_and_known_error": "This kind missed its lab check for levels, sites and ionisation energies, and passed it for the type of doping. The levels were measured by tunnelling in Mo and W dichalcogenides on substrates, while these sheets are free, and are themselves uncertain by 0.1 to 0.35 eV. With spin–orbit shifts added, HSE06's one-electron levels missed 21 measured depths by 0.30 eV on average (14% of the gap, against a mark of 10%), mostly by being shallower, and ordered 87% of clearly different pairs rightly. Its charge transition levels missed 12 by 0.29 eV (15%), the screened hybrid's by 0.27 (14%), and both ordered only 55% rightly. HSE06 had the measured type of doping in 24 of 26 cases, and the site, shape or spin in 10 of 14, some of them measured on thicker crystals, and two hosts' ionisation energies missed by 3% on average. Before doubtful measurements were set aside those were 25 of 29, 10 of 15 and, for three hosts, 6%. No formation energy was checked against a measurement. In r²SCAN+rVV10, and mostly in Mo and W dichalcogenides, a cell about twice as large moved formation energies and levels by 0.02 eV on average (under 1% of the mean energy or gap), though a shallow carrier's can move by 0.2. In that functional VASP repeated 49 formation energies to 0.02 eV on average (0.7% of their mean size), and 99 levels to under 0.01 eV (0.3% of the gap). In 59 cases from across this kind, a search with three times the starts found an HSE06 state that was over 0.1 eV lower (4% of a typical gap) at 10 of 195 charges, by up to 0.85 eV, though at none in a Mo or W dichalcogenide.", "definitions": "A defect counts as named while its guests stay near their sites and no other atom leaves its own by most of a bond. Other defects of the same atoms, such as swaps, weren't searched in full. Charge transition levels are thermodynamic, between the lowest shapes and spins found at each charge, and include the weakly screened energy of charging a sheet in vacuum. Of the band gaps, only the screened hybrid's and G₀W₀'s have that energy too, so a level just beyond another method's edge (a negative depth) can be inside a free sheet's gap. The screened hybrid's depths can be a few tenths of an eV too large, as its gap is mostly wider than G₀W₀'s and lacks spin–orbit coupling. A substrate or a dielectric would narrow the gap, and make donors and acceptors shallower. A carrier spreads over the cell if its mean weight on the outer half of the atoms is over 60% of that on all. A charge that is only such a carrier isn't counted, and a method that doesn't hold a charge has no value for its levels. A defect that is positive at mid-gap acts as a donor, and one that is negative as an acceptor, while a neutral one may still be a deep trap. There two charges are given where a level lies within 0.1 eV, and a neutral defect's spread carrier counts as given up. The screening length is 2π times the in-plane polarisability. One-electron levels are Kohn–Sham eigenvalues above that method's valence band, aligned by the far atoms with no charge correction. They're among the ten bands on either side of the last filled one, less those that spread over the cell. Without spin or spin–orbit coupling each holds two electrons. HSE06's solid reservoirs have r²SCAN+rVV10's cells, which are scaled to its own minimum unless they hold layers, chains or molecules. In a limit that is rich in one of the host's elements, the monolayer sets the other's, and no further compound is considered. A method in which the monolayer is unstable against its elements has no such limits. Heights count from the bent sheet, and nearest atoms are in Å from the defect's middle, with z along the normal. Moments are Hirshfeld's. A small v is a vacancy.", "notes": ["At the charge +2, r²SCAN+rVV10 didn't hold a further hole at the defect.", "At the charge -1, r²SCAN+rVV10 didn't hold a further electron at the defect.", "At the charge -2, r²SCAN+rVV10 didn't hold a further electron at the defect."], "host_values": {"lattice_constants_Å": {"HSE06": [3.285], "r²SCAN+rVV10": [3.297], "rev-vdW-DF2": [3.3]}, "bonds_in_HSE06_Å": {"W–S": [2.43]}, "band_gap_eV": {"HSE06": 1.38, "screened hybrid": 1.91, "r²SCAN+rVV10": 1.02, "rev-vdW-DF2": 1.01, "r²SCAN+rVV10 with spin–orbit coupling": 0.99}, "valence_band_from_the_vacuum_eV": {"HSE06": -5.89, "screened hybrid": -6.17, "r²SCAN+rVV10": -5.69, "rev-vdW-DF2": -5.74, "r²SCAN+rVV10 with spin–orbit coupling": -5.67}, "static_screening_length_in_r²SCAN+rVV10_Å": 41.2, "formation_energy_eV_per_formula_unit": {"HSE06": -2.58, "r²SCAN+rVV10": -2.39, "rev-vdW-DF2": -2.34}}, "formation_energy_when_neutral_eV": {"caution": "Some of these results are doubtful; see the notes after them.", "from solid Br (Cmce) and α-S": {"HSE06": 1.86, "r²SCAN+rVV10": 1.76, "rev-vdW-DF2": 1.81}, "on the two limits": "They are lower bounds, since a guest's own compounds with the host's elements may form first, which can raise them by several eV.", "W-rich, with Br from solid Br (Cmce)": {"HSE06": 0.57, "r²SCAN+rVV10": 0.57, "rev-vdW-DF2": 0.64}, "S-rich, with Br from solid Br (Cmce)": {"HSE06": 1.86, "r²SCAN+rVV10": 1.76, "rev-vdW-DF2": 1.81}, "notes_on_the_results": {"caution": ["A carrier spreads over the cell, so this value depends on the cell's size. In r²SCAN+rVV10 it moves by +0.26 eV from Γ to the zone's boundary."]}}, "charge_with_the_Fermi_level_at_mid_gap": {"HSE06": "+1", "screened hybrid": "+1", "r²SCAN+rVV10": "+1", "rev-vdW-DF2": "+1"}, "charges_stable_within_the_gap": {"HSE06": [1, 0], "screened hybrid": [1, 0]}, "charge_transition_levels": [{"transition": "(+1/0)", "caution": "Some of these results are doubtful; see the notes after them.", "from_the_vacuum_eV": {"HSE06": -5.0, "screened hybrid": -5.03, "r²SCAN+rVV10": -5.11, "rev-vdW-DF2": -5.14, "r²SCAN+rVV10 with spin–orbit coupling": -5.12}, "above_the_valence_band_eV": {"HSE06": 0.88, "screened hybrid": 1.14, "r²SCAN+rVV10": 0.58, "rev-vdW-DF2": 0.6, "r²SCAN+rVV10 with spin–orbit coupling": 0.56}, "below_the_conduction_band_eV": {"HSE06": 0.5, "screened hybrid": 0.77, "r²SCAN+rVV10": 0.43, "rev-vdW-DF2": 0.41, "r²SCAN+rVV10 with spin–orbit coupling": 0.43}, "notes_on_the_results": {"caution": ["A carrier spreads over the cell, so this is a shallow, band-like level whose depth is mostly set by the cell's size, above all in the screened hybrid. In r²SCAN+rVV10 it moves by +0.26 eV from Γ to the zone's boundary."]}}], "agreement_of_the_methods": "HSE06, r²SCAN+rVV10 and rev-vdW-DF2 agree on the sign of the formation energy from the elements, and span 0.10 eV, or 5% of the largest. HSE06, screened hybrid, r²SCAN+rVV10 and rev-vdW-DF2 agree on its charge at mid-gap. From the vacuum, the 4 functionals' (+1/0) levels span 0.14 eV, or 10% of HSE06's gap.", "states": [{"charge": 1, "method": "HSE06", "net_spin_μB": 0, "structure": "One Br lies 0.24 Å outwards from a site of S, with 3 W at 2.62 Å.", "Bader_charges_e": ["Br -0.40"], "one_electron_levels_in_the_gap_eV": {"HSE06": [], "r²SCAN+rVV10 with spin–orbit coupling": []}, "charge_correction_eV": 0.75, "nearest_atoms": ["Br 0.00 0.00 1.80", "W 0.00 -1.95 0.06", "W -1.69 0.98 0.05", "W 1.69 0.98 0.05", "S 0.00 0.00 -1.38", "S 1.66 -2.88 1.55", "S 3.33 0.00 1.55", "S 1.67 2.88 1.55", "S -3.33 0.00 1.55", "S -1.66 -2.88 1.55", "S -1.67 2.88 1.55"]}, {"charge": 0, "method": "HSE06", "net_spin_μB": 1, "structure": "One Br lies 0.23 Å outwards from a site of S, with 3 W at 2.62 Å.", "largest_moments_μB": ["W 0.14", "W 0.13", "W 0.07", "W 0.06", "W 0.06", "W 0.06", "W 0.06"], "Bader_charges_e": ["Br -0.41"], "electrons_spread_over_the_cell": 1, "one_electron_levels_in_the_gap_eV": {"HSE06": [], "r²SCAN+rVV10 with spin–orbit coupling": []}, "nearest_atoms": ["Br 0.00 0.00 1.79", "W 1.70 0.99 0.05", "W 0.00 -1.96 0.05", "W -1.70 0.99 0.05", "S 0.00 0.00 -1.37", "S 3.33 0.00 1.54", "S 1.67 2.89 1.54", "S -3.33 0.00 1.54", "S -1.66 2.89 1.54", "S 1.67 -2.88 1.55", "S -1.66 -2.88 1.55"]}], "lowest_neutral_shapes_of_the_search": [{"method": "r²SCAN+rVV10, roughly, in the small cell", "above_the_lowest_eV": 0.0, "net_spin_μB": 1, "structure": "One Br lies 0.26 Å outwards from a site of S, with 3 W at 2.65 (×2) and 2.70 Å."}, {"method": "r²SCAN+rVV10, roughly, in the small cell", "above_the_lowest_eV": 0.08, "net_spin_μB": 1, "structure": "One Br lies 0.38 Å outwards and 0.17 Å sideways from a site of S, with 3 W at 2.65 (×2) and 2.98 Å."}], "run_times": ["r²SCAN+rVV10 single point in our DFT code (48 atoms): 14 s on 4 vCPUs (AMD EPYC).", "r²SCAN+rVV10 rough relaxations of the search, up to eight in turn, in our DFT code, 16 runs (48 atoms): 23 to 3,148 s each on 4 vCPUs (AMD EPYC 9755).", "relaxations with a learned potential, and not DFT (48 atoms): 2 s on one shared H100.", "r²SCAN+rVV10 single point in our DFT code, 4 runs (108 atoms): 31 to 106 s each on 16 vCPUs (AMD EPYC, Intel Xeon, Intel Xeon 6975P-C).", "r²SCAN+rVV10 relaxation in our DFT code, 9 runs (108 atoms): 66 to 523 s each on 16 vCPUs (AMD EPYC 9755).", "HSE06 single point in our DFT code (108 atoms): 100 s on 16 vCPUs (AMD EPYC).", "HSE06 relaxation in our DFT code, 2 runs (108 atoms): 11 to 21 s each on one H100.", "HSE06 search for a lower electronic state in our DFT code, 2 runs (108 atoms): 35 to 40 s each on one H100.", "r²SCAN+rVV10 search for a lower electronic state in our DFT code, 2 runs (108 atoms): 408 to 589 s each on 16 vCPUs (AMD EPYC 9755, Intel Xeon 6975P-C).", "screened hybrid single point in our DFT code (108 atoms): 735 s on 16 vCPUs (AMD EPYC).", "screened hybrid single point with a search for a lower electronic state in our DFT code, 2 runs (108 atoms): 31 to 99 s each on one H100.", "rev-vdW-DF2 single point in our DFT code (108 atoms): 43 s on 16 vCPUs (Intel Xeon).", "rev-vdW-DF2 relaxation with a search for a lower electronic state in our DFT code, 2 runs (108 atoms): 70 to 179 s each on 16 vCPUs (Intel Xeon 6975P-C).", "r²SCAN+rVV10 spin–orbit single point in our DFT code (108 atoms): 14 s on one H100.", "r²SCAN+rVV10 spin–orbit single point with a search for a lower electronic state in our DFT code, 2 runs (108 atoms): 15 to 43 s each on one H100."]}